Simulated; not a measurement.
{"formula": "ICl3", "space_group": "P2_1/c", "property": "point defect", "of": {"defect": "S on Cl's site", "site": ["Cl", "4e", 0.2936, 0.0775, 0.3212]}, "method": {"name": "HSE06 supercell at one k-point, with the atoms held where r²SCAN+rVV10 left them after a search in PBEsol, and corrected for its size", "program": "VASP 6.6.1, with our DFT code for the band gap and the permittivities, and pydefect 0.10.1 for the correction", "known_error": "Only two deep acceptors' levels were checked, which were 0.06 and 0.13 eV deeper than measured; it binds localised holes less deeply than our study in r²SCAN, by up to 2 eV in the widest gaps."}, "notes": ["Only the nearest neighbours are listed, so longer bonds may be left out.", "The remaining notes are on the crystal's structure and ground state.", "The gap of a halide in r²SCAN+rVV10 is typically 25 to 35% too narrow, by our tests."], "caution": "Some of these results are doubtful; see the notes after them.", "values": {"host_band_gap_eV": 2.89, "stable_charges": [1, 0, -1], "transition_levels": [{"charges": "+1/0", "above_valence_band_eV": 1.1, "below_conduction_band_eV": 1.79}, {"charges": "0/-1", "above_valence_band_eV": 1.58, "below_conduction_band_eV": 1.31}]}, "structure": {"cell": {"a": 5.685, "b": 12.338, "c": 7.247, "beta": 108.73}, "sites": [["I", "4e", 0.0509, 0.1597, 0.0186], ["Cl", "4e", 0.2517, 0.7474, 0.3042], ["Cl", "4e", 0.2936, 0.0775, 0.3212], ["Cl", "4e", 0.2935, 0.0869, 0.8313]], "relaxed_in": "r²SCAN+rVV10", "starting_structure": "a guess, made by putting other elements into another crystal's structure, and relaxing or resizing it with learned potentials"}, "ground_state": {"method": "r²SCAN+rVV10", "program": "our DFT code", "energy_above_hull_meV_per_atom": 0, "magnetic_order": "none"}, "notes_on_the_results": {"notes": ["Charges from +1 to −1 were calculated, in a supercell of 48 atoms whose images lie 10.5 Å apart. There, at one mean-value k-point, away from Γ, VASP relaxed eleven defect structures with PBEsol, and then, with r²SCAN+rVV10, the best at each charge that the defect held. A relaxation stops, often at its first step in the second functional, once it is predicted to gain under 4 meV more in the first or 8 meV in the second, and that gain is counted. One that runs out of steps may have up to 50 meV left. The size correction (after Kumagai and Oba) uses a static permittivity of 4.5 to 11.6 by axis. Of three sites it is on the one that is lowest at a charge of −1, by 0.31 and 0.58 eV in PBEsol. Its other charges were started only there, and on another site its levels may differ.", "VASP then ran HSE06 on four of the defect's structures and on the perfect cell, with the atoms held. Those are the states that were stable in r²SCAN or might become so, and the hybrid hasn't tested any other charge. The valence-band top is the perfect cell's highest level, moved by r²SCAN's step from its k-point to the true top, and the gap of 2.9 eV is HSE06's by our DFT code. These values leave out spin–orbit coupling, which narrows the ground state's gap by 0.02 eV.", "As the Fermi level rises through the gap, the defect's charge goes from +1 to 0, then −1. (+1/0) lies 1.10 eV above the valence-band top and 1.79 eV below the conduction-band bottom. (0/−1) lies 1.58 eV above the valence-band top and 1.31 eV below the conduction-band bottom.", "Counting from the valence-band top, the study from r²SCAN+rVV10's energies, in the same gap, has (+1/0) unsettled at 0.90 eV; (0/−1) at 1.65 eV. That study's energy at a charge of 0 isn't plain r²SCAN's, whose self-interaction tends to spread a carrier. The trapped hole's energy is taken from its orbital, as calculated in the same structure without that carrier.", "At a charge of −1, it has 1 Cl at 2.01 Å and 1 I at 2.54 Å, where Cl had 1 I at 2.41 Å, and lies 0.3 Å off the site, and one Cl atom has moved 1.3 Å towards the defect's site. At a charge of 0, with one unpaired electron and 84% of the atoms' spin on one I and one Cl, it has 1 Cl at 2.00 Å and 1 I at 2.45 Å, where Cl had 1 I at 2.41 Å, and one Cl atom has moved 2.2 Å towards the defect's site. At a charge of +1, it has 1 Cl at 2.04 Å and 1 I at 2.49 Å, where Cl had 1 I at 2.41 Å, and lies 0.6 Å off the site, and one Cl atom has moved 1.3 Å towards the defect's site.", "At a charge of −1, HSE06 leaves a force of 0.9 eV/Å, net of any in the perfect cell, on an atom, so that state might gain up to some tenths of an eV by relaxing. With self-interaction taken out, the study in r²SCAN traps a hole 1.65 eV from the valence-band top, at a charge of 0. Methods can differ by half an eV or more on such a carrier, even on one structure.", "At a charge of +1 and −1 at least one starting structure didn't settle, or rearranged the whole cell, and is left out.", "HSE06 often makes so wide a gap too narrow, by a few tenths of an eV or, in the widest, by over 2 eV, so levels may lie further from one edge or both than is given, and one just inside the true gap may be missed."]}, "run_times": {"this_property": ["Our DFT code, r²SCAN single point (16 atoms, 24 k-points): 18 s on 4 vCPUs (Intel Xeon).", "Our DFT code, r²SCAN single point (16 atoms, 90 k-points): 13 s on 16 vCPUs (Intel Xeon).", "Our DFT code, r²SCAN single point with band energies, 4 runs (16 atoms, 24 k-points): from 7 s (bands at 42 k-points) to 12 s (bands at 72 k-points) on 16 vCPUs (Intel Xeon), summing to 37 s.", "Our DFT code, r²SCAN single point with band energies, 3 runs (16 atoms): from 28 s to 29 s (both of those: 24 k-points, bands at 15 k-points) on 4 vCPUs (Intel Xeon), summing to 85 s.", "Our DFT code, HSE06 single point with band energies (16 atoms, 24 k-points, bands at 4 k-points): 95 s on 32 vCPUs (Intel Xeon).", "Our DFT code, r²SCAN DFPT Γ-point phonons, permittivity and Born charges with their ground state (16 atoms, 40 k-points, further k-points of its own for the field's response): 80 s on 16 vCPUs (Intel Xeon).", "pydefect, finite-size charge corrections, 16 runs: 1 to 4 s each on 4 vCPUs (AMD EPYC), summing to 34 s.", "Its runs, timed or not, include those on the perfect crystal, and the semilocal search for the defect's structures."]}}